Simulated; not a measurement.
{"material": "amorphous Ta₀.₆Y₀.₄O₂.₁ on 4H-SiC", "family": "amorphous insulators on GaN and silicon carbide", "design": {"channel": "4H-SiC", "host": "Ta", "guest": "Y", "share": 0.4, "nitrogen": 0}, "what": "one periodic stack of amorphous Ta₀.₆Y₀.₄O₂.₁ and 4H-SiC(0001), with two interfaces", "formula": "Ta18Y12C120H24O75Si120", "method": "Quenched from the melt with the learned potential PET-MAD, and partly relaxed in r²SCAN with the channel's inner planes held. The barriers use this stack's line-up, HSE06 edges for the channel, and dielectric-dependent PBE0 edges for the vibrating glass. The channel is two mirrored halves, whose backs are capped with hydrogen and face each other across a gap.", "check_against_measurements": {"summary": "Barriers for holes were compared with 18 photoemission values from three groups, mostly of simple oxides on GaN. A change of insulator within one group's values was 0.63 eV off, against 1.03 eV for predicting no change, but among the metal oxides alone it was hardly better than predicting no change. Barriers for electrons failed the same check (1.6 eV off, no better than no change), and oxynitrides, the interface's own dipole and the other properties are unchecked.", "properties": {"barrier for holes": {"bar": "missed, with an error in a change of 0.63 eV, where 0.5 was allowed and predicting no change gives 1.03", "least_change_taken_as_resolved": "0.65 eV"}}, "failed": {"barrier for electrons": "an error in a change of 1.63 eV, against a bar of 0.50 and 1.60 for predicting no change"}}, "known_limit": "Against 12 measured cases on GaN and SiC, ten of this method's conduction edges were within about 0.8 eV, as often high as low. MgO's was about 3 eV too low, and that of an oxide of Al and Ti 1.5 eV too high. So a change in the barrier for electrons between insulators was no better than predicting none.", "caveats": ["By our own rule, a cell is partly crystallised if its cations' strongest Bragg peak is over half a perfect crystal's. Glassy ones have 0.15 to 0.4 of it, and some lie between.", "The hybrid's gaps of these glasses can miss those of real films by about 2 eV either way. Silica's is 9.9 eV against a measured 8.9 (Afanas'ev and Stesmans, 2000), and MgO's barriers on GaN are 2.3 eV for holes and 0.1 for electrons, against a measured 1.2 and 2.8 (Supardan and colleagues, 2019)."], "quench_ps": 13.8, "partly_crystallised": false, "strongest_bragg_peak_of_the_cations": 0.288, "barriers_ev": {"electrons": -0.093, "holes": 2.714}, "r2scan_gap_at_one_k_point_ev": 2.183, "largest_force_left_ev_angstrom": 0.031, "structure_from_learned_potential": {"lattice_angstrom": [[9.228, 5.328, 0.0], [-9.228, 5.328, 0.0], [0.0, 0.0, 45.249]], "sites_fractional": [["Si", 0.0018, 0.5049, 0.6049], ["Si", 0.1678, 0.8338, 0.605], ["Si", 0.0016, 0.003, 0.6058], ["Si", 0.1618, 0.3334, 0.6056], ["Si", 0.3338, 0.664, 0.6058], ["Si", 0.333, 0.1722, 0.6074], ["Si", 0.504, 0.5035, 0.6052], ["Si", 0.6672, 0.8371, 0.6072], ["Si", 0.4995, 0.9996, 0.6062], ["Si", 0.6681, 0.337, 0.6057], ["Si", 0.837, 0.6722, 0.605], ["Si", 0.8317, 0.1658, 0.6057], ["C", 0.169, 0.6683, 0.5913], ["C", 0.3336, 0.0036, 0.593], ["C", 0.1674, 0.1692, 0.592], ["C", 0.3343, 0.4984, 0.5919], ["C", 0.5001, 0.8339, 0.5921], ["C", 0.5013, 0.3353, 0.592], ["C", 0.6693, 0.6707, 0.5922], ["C", 0.8334, 0.0009, 0.5917], ["C", 0.6653, 0.1683, 0.5923], ["C", 0.8338, 0.5034, 0.5917], ["C", 0.0023, 0.8355, 0.5915], ["C", 0.9975, 0.3356, 0.5916], ["Si", 0.1673, 0.6669, 0.5499], ["Si", 0.3333, 0.0008, 0.5506], ["Si", 0.1669, 0.1671, 0.5504], ["Si", 0.3336, 0.4995, 0.5502], ["Si", 0.5002, 0.8336, 0.5505], ["Si", 0.4999, 0.3334, 0.5502], ["Si", 0.6672, 0.6677, 0.5502], ["Si", 0.8331, 0.0, 0.5503], ["Si", 0.6662, 0.1668, 0.5503], ["Si", 0.8331, 0.5004, 0.5499], ["Si", 0.0002, 0.8336, 0.5499], ["Si", 0.9995, 0.3335, 0.5501], ["C", 0.1667, 0.5, 0.5362], ["C", 0.3333, 0.8333, 0.5362], ["C", 0.1667, 1.0, 0.5362], ["C", 0.3333, 0.3333, 0.5362], ["C", 0.5, 0.6667, 0.5362], ["C", 0.5, 0.1667, 0.5362], ["C", 0.6667, 0.5, 0.5362], ["C", 0.8333, 0.8333, 0.5362], ["C", 0.6667, 1.0, 0.5362], ["C", 0.8333, 0.3333, 0.5362], ["C", 0.0, 0.6667, 0.5362], ["C", 0.0, 0.1667, 0.5362], ["Si", 0.1667, 0.5, 0.4943], ["Si", 0.3333, 0.8333, 0.4943], ["Si", 0.1667, 1.0, 0.4943], ["Si", 0.3333, 0.3333, 0.4943], ["Si", 0.5, 0.6667, 0.4943], ["Si", 0.5, 0.1667, 0.4943], ["Si", 0.6667, 0.5, 0.4943], ["Si", 0.8333, 0.8333, 0.4943], ["Si", 0.6667, 1.0, 0.4943], ["Si", 0.8333, 0.3333, 0.4943], ["Si", 0.0, 0.6667, 0.4943], ["Si", 0.0, 0.1667, 0.4943], ["C", 0.1667, 0.6667, 0.4804], ["C", 0.3333, 0.0, 0.4804], ["C", 0.1667, 0.1667, 0.4804], ["C", 0.3333, 0.5, 0.4804], ["C", 0.5, 0.8333, 0.4804], ["C", 0.5, 0.3333, 0.4804], ["C", 0.6667, 0.6667, 0.4804], ["C", 0.8333, 0.0, 0.4804], ["C", 0.6667, 0.1667, 0.4804], ["C", 0.8333, 0.5, 0.4804], ["C", 0.0, 0.8333, 0.4804], ["C", 0.0, 0.3333, 0.4804], ["Si", 0.1667, 0.6667, 0.4387], ["Si", 0.3333, 0.0, 0.4387], ["Si", 0.1667, 0.1667, 0.4387], ["Si", 0.3333, 0.5, 0.4387], ["Si", 0.5, 0.8333, 0.4387], ["Si", 0.5, 0.3333, 0.4387], ["Si", 0.6667, 0.6667, 0.4387], ["Si", 0.8333, 0.0, 0.4387], ["Si", 0.6667, 0.1667, 0.4387], ["Si", 0.8333, 0.5, 0.4387], ["Si", 0.0, 0.8333, 0.4387], ["Si", 0.0, 0.3333, 0.4387], ["C", 1.0, 0.5, 0.4249], ["C", 0.1667, 0.8333, 0.4249], ["C", 0.0, 0.0, 0.4249], ["C", 0.1667, 0.3333, 0.4249], ["C", 0.3333, 0.6667, 0.4249], ["C", 0.3333, 0.1667, 0.4249], ["C", 0.5, 0.5, 0.4249], ["C", 0.6667, 0.8333, 0.4249], ["C", 0.5, 1.0, 0.4249], ["C", 0.6667, 0.3333, 0.4249], ["C", 0.8333, 0.6667, 0.4249], ["C", 0.8333, 0.1667, 0.4249], ["Si", 1.0, 0.5, 0.3831], ["Si", 0.1667, 0.8333, 0.3831], ["Si", 0.0, 0.0, 0.3831], ["Si", 0.1667, 0.3333, 0.3831], ["Si", 0.3333, 0.6667, 0.3831], ["Si", 0.3333, 0.1667, 0.3831], ["Si", 0.5, 0.5, 0.3831], ["Si", 0.6667, 0.8333, 0.3831], ["Si", 0.5, 1.0, 0.3831], ["Si", 0.6667, 0.3333, 0.3831], ["Si", 0.8333, 0.6667, 0.3831], ["Si", 0.8333, 0.1667, 0.3831], ["C", 0.1667, 0.6667, 0.3691], ["C", 0.3333, 0.0, 0.3691], ["C", 0.1667, 0.1667, 0.3691], ["C", 0.3333, 0.5, 0.3691], ["C", 0.5, 0.8333, 0.3691], ["C", 0.5, 0.3333, 0.3691], ["C", 0.6667, 0.6667, 0.3691], ["C", 0.8333, 0.0, 0.3691], ["C", 0.6667, 0.1667, 0.3691], ["C", 0.8333, 0.5, 0.3691], ["C", 0.0, 0.8333, 0.3691], ["C", 0.0, 0.3333, 0.3691], ["H", 0.1667, 0.6667, 0.3455], ["H", 0.3333, 0.0, 0.3455], ["H", 0.1667, 0.1667, 0.3455], ["H", 0.3333, 0.5, 0.3455], ["H", 0.5, 0.8333, 0.3455], ["H", 0.5, 0.3333, 0.3455], ["H", 0.6667, 0.6667, 0.3455], ["H", 0.8333, 0.0, 0.3455], ["H", 0.6667, 0.1667, 0.3455], ["H", 0.8333, 0.5, 0.3455], ["H", 0.0, 0.8333, 0.3455], ["H", 0.0, 0.3333, 0.3455], ["Si", 0.0066, 0.5036, 0.0014], ["Si", 0.1646, 0.8361, 0.0022], ["Si", 0.9965, 0.0043, 0.9976], ["Si", 0.1676, 0.3363, 0.9995], ["Si", 0.3345, 0.6735, 0.9994], ["Si", 0.3349, 0.1683, 0.0001], ["Si", 0.4992, 0.5004, 0.9996], ["Si", 0.6678, 0.8331, 0.9979], ["Si", 0.4996, 0.0013, 1.0], ["Si", 0.663, 0.332, 0.0021], ["Si", 0.8321, 0.6654, 0.9988], ["Si", 0.8353, 0.1691, 0.0008], ["C", 0.1696, 0.6719, 0.015], ["C", 0.3338, 0.002, 0.0144], ["C", 0.167, 0.1681, 0.0128], ["C", 0.3334, 0.5045, 0.0129], ["C", 0.5019, 0.8361, 0.013], ["C", 0.4986, 0.3345, 0.0147], ["C", 0.6662, 0.6659, 0.0133], ["C", 0.832, 0.0007, 0.0138], ["C", 0.6659, 0.1665, 0.014], ["C", 0.8337, 0.4994, 0.0136], ["C", 0.9971, 0.8361, 0.0129], ["C", 0.0026, 0.3349, 0.0146], ["Si", 0.1676, 0.6676, 0.0561], ["Si", 0.3335, 0.0004, 0.0559], ["Si", 0.1662, 0.1666, 0.055], ["Si", 0.3333, 0.5011, 0.0552], ["Si", 0.5006, 0.8338, 0.0551], ["Si", 0.4996, 0.3338, 0.056], ["Si", 0.6667, 0.6666, 0.055], ["Si", 0.8331, 0.9997, 0.0552], ["Si", 0.6665, 0.1661, 0.0558], ["Si", 0.8332, 0.5001, 0.0555], ["Si", 0.9988, 0.8341, 0.0551], ["Si", 0.0007, 0.3333, 0.0559], ["C", 0.1667, 0.5, 0.0694], ["C", 0.3333, 0.8333, 0.0694], ["C", 0.1667, 1.0, 0.0694], ["C", 0.3333, 0.3333, 0.0694], ["C", 0.5, 0.6667, 0.0694], ["C", 0.5, 0.1667, 0.0694], ["C", 0.6667, 0.5, 0.0694], ["C", 0.8333, 0.8333, 0.0694], ["C", 0.6667, 1.0, 0.0694], ["C", 0.8333, 0.3333, 0.0694], ["C", 0.0, 0.6667, 0.0694], ["C", 0.0, 0.1667, 0.0694], ["Si", 0.1667, 0.5, 0.1113], ["Si", 0.3333, 0.8333, 0.1113], ["Si", 0.1667, 1.0, 0.1113], ["Si", 0.3333, 0.3333, 0.1113], ["Si", 0.5, 0.6667, 0.1113], ["Si", 0.5, 0.1667, 0.1113], ["Si", 0.6667, 0.5, 0.1113], ["Si", 0.8333, 0.8333, 0.1113], ["Si", 0.6667, 1.0, 0.1113], ["Si", 0.8333, 0.3333, 0.1113], ["Si", 0.0, 0.6667, 0.1113], ["Si", 0.0, 0.1667, 0.1113], ["C", 0.1667, 0.6667, 0.1252], ["C", 0.3333, 0.0, 0.1252], ["C", 0.1667, 0.1667, 0.1252], ["C", 0.3333, 0.5, 0.1252], ["C", 0.5, 0.8333, 0.1252], ["C", 0.5, 0.3333, 0.1252], ["C", 0.6667, 0.6667, 0.1252], ["C", 0.8333, 0.0, 0.1252], ["C", 0.6667, 0.1667, 0.1252], ["C", 0.8333, 0.5, 0.1252], ["C", 0.0, 0.8333, 0.1252], ["C", 0.0, 0.3333, 0.1252], ["Si", 0.1667, 0.6667, 0.1669], ["Si", 0.3333, 0.0, 0.1669], ["Si", 0.1667, 0.1667, 0.1669], ["Si", 0.3333, 0.5, 0.1669], ["Si", 0.5, 0.8333, 0.1669], ["Si", 0.5, 0.3333, 0.1669], ["Si", 0.6667, 0.6667, 0.1669], ["Si", 0.8333, 0.0, 0.1669], ["Si", 0.6667, 0.1667, 0.1669], ["Si", 0.8333, 0.5, 0.1669], ["Si", 0.0, 0.8333, 0.1669], ["Si", 0.0, 0.3333, 0.1669], ["C", 1.0, 0.5, 0.1807], ["C", 0.1667, 0.8333, 0.1807], ["C", 0.0, 0.0, 0.1807], ["C", 0.1667, 0.3333, 0.1807], ["C", 0.3333, 0.6667, 0.1807], ["C", 0.3333, 0.1667, 0.1807], ["C", 0.5, 0.5, 0.1807], ["C", 0.6667, 0.8333, 0.1807], ["C", 0.5, 1.0, 0.1807], ["C", 0.6667, 0.3333, 0.1807], ["C", 0.8333, 0.6667, 0.1807], ["C", 0.8333, 0.1667, 0.1807], ["Si", 1.0, 0.5, 0.2226], ["Si", 0.1667, 0.8333, 0.2226], ["Si", 0.0, 0.0, 0.2226], ["Si", 0.1667, 0.3333, 0.2226], ["Si", 0.3333, 0.6667, 0.2226], ["Si", 0.3333, 0.1667, 0.2226], ["Si", 0.5, 0.5, 0.2226], ["Si", 0.6667, 0.8333, 0.2226], ["Si", 0.5, 1.0, 0.2226], ["Si", 0.6667, 0.3333, 0.2226], ["Si", 0.8333, 0.6667, 0.2226], ["Si", 0.8333, 0.1667, 0.2226], ["C", 0.1667, 0.6667, 0.2365], ["C", 0.3333, 0.0, 0.2365], ["C", 0.1667, 0.1667, 0.2365], ["C", 0.3333, 0.5, 0.2365], ["C", 0.5, 0.8333, 0.2365], ["C", 0.5, 0.3333, 0.2365], ["C", 0.6667, 0.6667, 0.2365], ["C", 0.8333, 0.0, 0.2365], ["C", 0.6667, 0.1667, 0.2365], ["C", 0.8333, 0.5, 0.2365], ["C", 0.0, 0.8333, 0.2365], ["C", 0.0, 0.3333, 0.2365], ["H", 0.1667, 0.6667, 0.2602], ["H", 0.3333, 0.0, 0.2602], ["H", 0.1667, 0.1667, 0.2602], ["H", 0.3333, 0.5, 0.2602], ["H", 0.5, 0.8333, 0.2602], ["H", 0.5, 0.3333, 0.2602], ["H", 0.6667, 0.6667, 0.2602], ["H", 0.8333, 0.0, 0.2602], ["H", 0.6667, 0.1667, 0.2602], ["H", 0.8333, 0.5, 0.2602], ["H", 0.0, 0.8333, 0.2602], ["H", 0.0, 0.3333, 0.2602], ["O", 0.4206, 0.2004, 0.7419], ["O", 0.673, 0.2429, 0.9128], ["O", 0.3896, 0.604, 0.7072], ["Y", 0.847, 0.9012, 0.6737], ["O", 0.4255, 0.2644, 0.9115], ["O", 0.8441, 0.6753, 0.6428], ["O", 0.684, 0.672, 0.6934], ["O", 0.1692, 0.8398, 0.9652], ["O", 0.3631, 0.9698, 0.6977], ["O", 0.8528, 0.029, 0.9121], ["O", 0.0123, 0.1641, 0.8074], ["Ta", 0.4292, 0.8667, 0.7718], ["O", 0.1029, 0.3757, 0.6998], ["O", 0.9029, 0.1003, 0.7023], ["Y", 0.8064, 0.1576, 0.8037], ["O", 0.1199, 0.6943, 0.8047], ["Ta", 0.4776, 0.3524, 0.7664], ["Ta", 0.9618, 0.563, 0.7828], ["O", 0.3432, 0.1919, 0.6437], ["O", 0.1983, 0.3952, 0.7502], ["O", 0.2956, 0.9413, 0.7726], ["O", 0.5665, 0.5708, 0.8343], ["Ta", 0.9896, 0.6964, 0.8798], ["O", 0.1351, 0.6905, 0.911], ["Y", 0.9142, 0.3312, 0.6715], ["Y", 0.3082, 0.3662, 0.6721], ["O", 0.5213, 0.3703, 0.6905], ["O", 0.3593, 0.5033, 0.9094], ["O", 0.0179, 0.5202, 0.7461], ["Y", 0.89, 0.8782, 0.7804], ["O", 0.0262, 0.5157, 0.9662], ["O", 0.8161, 0.1839, 0.8511], ["Ta", 0.7178, 0.7452, 0.8464], ["O", 0.9638, 0.509, 0.8657], ["O", 0.1696, 0.335, 0.9628], ["Y", 0.5037, 0.3458, 0.8387], ["O", 0.2007, 0.1853, 0.7056], ["O", 0.8648, 0.6639, 0.7764], ["Y", 0.223, 0.9947, 0.7273], ["O", 0.0769, 0.0621, 0.7549], ["Ta", 0.3342, 0.3678, 0.9337], ["O", 0.3583, 0.1033, 0.8252], ["Y", 0.8083, 0.812, 0.9288], ["O", 0.0901, 0.9489, 0.8095], ["O", 0.5678, 0.5306, 0.7457], ["O", 0.8817, 0.7194, 0.8471], ["Ta", 0.5829, 0.7017, 0.7293], ["O", 0.5985, 0.8852, 0.706], ["O", 0.1578, 0.8166, 0.6415], ["O", 0.3322, 0.6522, 0.6413], ["O", 0.9851, 0.0148, 0.9617], ["O", 0.826, 0.1641, 0.6414], ["Ta", 0.9713, 0.1839, 0.933], ["O", 0.8326, 0.6547, 0.9628], ["O", 0.8462, 0.5193, 0.6866], ["Y", 0.2146, 0.0638, 0.8912], ["O", 0.5993, 0.3514, 0.7936], ["O", 0.5206, 0.5063, 0.6421], ["O", 0.228, 0.212, 0.8536], ["O", 0.0022, 0.9963, 0.6412], ["Ta", 0.5062, 0.1699, 0.9363], ["Ta", 0.1742, 0.1547, 0.8153], ["Ta", 0.8181, 0.3176, 0.8761], ["O", 0.3538, 0.1746, 0.9639], ["O", 0.9981, 0.5179, 0.6412], ["O", 0.8897, 0.1761, 0.7539], ["O", 0.019, 0.8707, 0.9009], ["O", 0.6883, 0.7714, 0.8843], ["O", 0.6651, 0.3332, 0.8606], ["Ta", 0.0739, 0.2106, 0.7314], ["O", 0.7069, 0.1944, 0.7028], ["Ta", 0.0262, 0.6924, 0.671], ["Ta", 0.2492, 0.9018, 0.8193], ["O", 0.7653, 0.8666, 0.7407], ["O", 0.3279, 0.3137, 0.7945], ["Ta", 0.7316, 0.0656, 0.7257], ["O", 0.4794, 0.4803, 0.9638], ["O", 0.0215, 0.8322, 0.6953], ["O", 0.6699, 0.8245, 0.9627], ["O", 0.2898, 0.7376, 0.7431], ["Ta", 0.2734, 0.8029, 0.9379], ["Ta", 0.6743, 0.5154, 0.6702], ["O", 0.9412, 0.3259, 0.9118], ["O", 0.6482, 0.3181, 0.9653], ["Y", 0.4978, 0.1601, 0.673], ["O", 0.8476, 0.1839, 0.965], ["O", 0.5025, 0.7344, 0.7643], ["O", 0.1518, 0.2028, 0.9158], ["O", 0.1482, 0.3329, 0.6413], ["O", 0.672, 0.3507, 0.6428], ["O", 0.8302, 0.5967, 0.9045], ["O", 0.4938, 0.9959, 0.6425], ["O", 0.3622, 0.9864, 0.9153], ["O", 0.6681, 0.8381, 0.6431], ["Y", 0.4066, 0.8078, 0.6749], ["Y", 0.8501, 0.4684, 0.9399], ["O", 0.487, 0.0073, 0.9632], ["O", 0.1539, 0.6478, 0.692], ["O", 0.7579, 0.8908, 0.8166], ["O", 0.6135, 0.0332, 0.7633], ["O", 0.3317, 0.6976, 0.9628], ["Ta", 0.1922, 0.5481, 0.7266], ["O", 0.4136, 0.8641, 0.813], ["O", 0.8723, 0.385, 0.8005], ["O", 0.1857, 0.8565, 0.8587]]}, "structure_after_r2scan": {"lattice_angstrom": [[9.228, 5.328, 0.0], [-9.228, 5.328, 0.0], [0.0, 0.0, 45.249]], "sites_fractional": [["Si", 0.0004, 0.5018, 0.6039], ["Si", 0.166, 0.8303, 0.6049], ["Si", 0.0012, 0.0009, 0.6057], ["Si", 0.1618, 0.3321, 0.6057], ["Si", 0.3318, 0.6624, 0.6053], ["Si", 0.333, 0.1685, 0.6072], ["Si", 0.5025, 0.5003, 0.6053], ["Si", 0.6655, 0.8346, 0.6072], ["Si", 0.5, 0.9983, 0.6054], ["Si", 0.6667, 0.3336, 0.6048], ["Si", 0.8363, 0.6696, 0.6049], ["Si", 0.8312, 0.1639, 0.6055], ["C", 0.1675, 0.6661, 0.5908], ["C", 0.3325, 0.0004, 0.5929], ["C", 0.1673, 0.1676, 0.5923], ["C", 0.3337, 0.4969, 0.592], ["C", 0.4993, 0.8319, 0.5919], ["C", 0.5, 0.3329, 0.5918], ["C", 0.6682, 0.6686, 0.5926], ["C", 0.8327, 0.9986, 0.5919], ["C", 0.6655, 0.1665, 0.5918], ["C", 0.8326, 0.5012, 0.5915], ["C", 0.0013, 0.8337, 0.5915], ["C", 0.9974, 0.3331, 0.5914], ["Si", 0.167, 0.6666, 0.5496], ["Si", 0.3329, 0.0002, 0.5505], ["Si", 0.167, 0.167, 0.5504], ["Si", 0.3334, 0.4991, 0.5502], ["Si", 0.5002, 0.8331, 0.5503], ["Si", 0.4995, 0.3329, 0.5501], ["Si", 0.667, 0.6673, 0.5503], ["Si", 0.8329, 0.9995, 0.5503], ["Si", 0.6664, 0.1665, 0.5501], ["Si", 0.8329, 0.5002, 0.5497], ["Si", 0.0001, 0.8333, 0.5499], ["Si", 0.9995, 0.333, 0.5499], ["C", 0.1667, 0.5, 0.5362], ["C", 0.3333, 0.8333, 0.5362], ["C", 0.1667, 1.0, 0.5362], ["C", 0.3333, 0.3333, 0.5362], ["C", 0.5, 0.6667, 0.5362], ["C", 0.5, 0.1667, 0.5362], ["C", 0.6667, 0.5, 0.5362], ["C", 0.8333, 0.8333, 0.5362], ["C", 0.6667, 1.0, 0.5362], ["C", 0.8333, 0.3333, 0.5362], ["C", 0.0, 0.6667, 0.5362], ["C", 0.0, 0.1667, 0.5362], ["Si", 0.1667, 0.5, 0.4943], ["Si", 0.3333, 0.8333, 0.4943], ["Si", 0.1667, 1.0, 0.4943], ["Si", 0.3333, 0.3333, 0.4943], ["Si", 0.5, 0.6667, 0.4943], ["Si", 0.5, 0.1667, 0.4943], ["Si", 0.6667, 0.5, 0.4943], ["Si", 0.8333, 0.8333, 0.4943], ["Si", 0.6667, 1.0, 0.4943], ["Si", 0.8333, 0.3333, 0.4943], ["Si", 0.0, 0.6667, 0.4943], ["Si", 0.0, 0.1667, 0.4943], ["C", 0.1667, 0.6667, 0.4804], ["C", 0.3333, 0.0, 0.4804], ["C", 0.1667, 0.1667, 0.4804], ["C", 0.3333, 0.5, 0.4804], ["C", 0.5, 0.8333, 0.4804], ["C", 0.5, 0.3333, 0.4804], ["C", 0.6667, 0.6667, 0.4804], ["C", 0.8333, 0.0, 0.4804], ["C", 0.6667, 0.1667, 0.4804], ["C", 0.8333, 0.5, 0.4804], ["C", 0.0, 0.8333, 0.4804], ["C", 0.0, 0.3333, 0.4804], ["Si", 0.1667, 0.6667, 0.4387], ["Si", 0.3333, 0.0, 0.4387], ["Si", 0.1667, 0.1667, 0.4387], ["Si", 0.3333, 0.5, 0.4387], ["Si", 0.5, 0.8333, 0.4387], ["Si", 0.5, 0.3333, 0.4387], ["Si", 0.6667, 0.6667, 0.4387], ["Si", 0.8333, 0.0, 0.4387], ["Si", 0.6667, 0.1667, 0.4387], ["Si", 0.8333, 0.5, 0.4387], ["Si", 0.0, 0.8333, 0.4387], ["Si", 0.0, 0.3333, 0.4387], ["C", 1.0, 0.5, 0.4249], ["C", 0.1667, 0.8333, 0.4249], ["C", 0.0, 0.0, 0.4249], ["C", 0.1667, 0.3333, 0.4249], ["C", 0.3333, 0.6667, 0.4249], ["C", 0.3333, 0.1667, 0.4249], ["C", 0.5, 0.5, 0.4249], ["C", 0.6667, 0.8333, 0.4249], ["C", 0.5, 1.0, 0.4249], ["C", 0.6667, 0.3333, 0.4249], ["C", 0.8333, 0.6667, 0.4249], ["C", 0.8333, 0.1667, 0.4249], ["Si", 1.0, 0.5, 0.3831], ["Si", 0.1667, 0.8333, 0.3831], ["Si", 0.0, 0.0, 0.3831], ["Si", 0.1667, 0.3333, 0.3831], ["Si", 0.3333, 0.6667, 0.3831], ["Si", 0.3333, 0.1667, 0.3831], ["Si", 0.5, 0.5, 0.3831], ["Si", 0.6667, 0.8333, 0.3831], ["Si", 0.5, 1.0, 0.3831], ["Si", 0.6667, 0.3333, 0.3831], ["Si", 0.8333, 0.6667, 0.3831], ["Si", 0.8333, 0.1667, 0.3831], ["C", 0.1667, 0.6667, 0.3691], ["C", 0.3333, 0.0, 0.3691], ["C", 0.1667, 0.1667, 0.3691], ["C", 0.3333, 0.5, 0.3691], ["C", 0.5, 0.8333, 0.3691], ["C", 0.5, 0.3333, 0.3691], ["C", 0.6667, 0.6667, 0.3691], ["C", 0.8333, 0.0, 0.3691], ["C", 0.6667, 0.1667, 0.3691], ["C", 0.8333, 0.5, 0.3691], ["C", 0.0, 0.8333, 0.3691], ["C", 0.0, 0.3333, 0.3691], ["H", 0.1667, 0.6667, 0.3455], ["H", 0.3333, 0.0, 0.3455], ["H", 0.1667, 0.1667, 0.3455], ["H", 0.3333, 0.5, 0.3455], ["H", 0.5, 0.8333, 0.3455], ["H", 0.5, 0.3333, 0.3455], ["H", 0.6667, 0.6667, 0.3455], ["H", 0.8333, 0.0, 0.3455], ["H", 0.6667, 0.1667, 0.3455], ["H", 0.8333, 0.5, 0.3455], ["H", 0.0, 0.8333, 0.3455], ["H", 0.0, 0.3333, 0.3455], ["Si", 0.0058, 0.5014, 0.0015], ["Si", 0.1642, 0.8342, 0.0022], ["Si", 0.9965, 0.0027, 0.9981], ["Si", 0.167, 0.3344, 0.9998], ["Si", 0.3342, 0.6714, 0.9999], ["Si", 0.3347, 0.1668, 0.0003], ["Si", 0.4987, 0.4988, 0.9998], ["Si", 0.6681, 0.8314, 0.998], ["Si", 0.4989, 0.999, 0.0003], ["Si", 0.6625, 0.3305, 0.0023], ["Si", 0.8313, 0.663, 0.9989], ["Si", 0.8347, 0.1674, 0.001], ["C", 0.1689, 0.6702, 0.0149], ["C", 0.333, 0.0002, 0.0143], ["C", 0.167, 0.1666, 0.0128], ["C", 0.3328, 0.5027, 0.0129], ["C", 0.5021, 0.8344, 0.0131], ["C", 0.4984, 0.3334, 0.0148], ["C", 0.6659, 0.6643, 0.0133], ["C", 0.8318, 0.9995, 0.0138], ["C", 0.6654, 0.1649, 0.014], ["C", 0.8333, 0.4977, 0.0137], ["C", 0.9969, 0.8343, 0.0127], ["C", 0.002, 0.3332, 0.0146], ["Si", 0.1674, 0.6673, 0.0561], ["Si", 0.3333, 0.0001, 0.0559], ["Si", 0.1663, 0.1663, 0.0551], ["Si", 0.3332, 0.5008, 0.0552], ["Si", 0.5007, 0.8336, 0.0552], ["Si", 0.4996, 0.3336, 0.056], ["Si", 0.6665, 0.6662, 0.055], ["Si", 0.833, 0.9995, 0.0552], ["Si", 0.6663, 0.1657, 0.0558], ["Si", 0.833, 0.4996, 0.0556], ["Si", 0.9987, 0.8337, 0.0552], ["Si", 0.0006, 0.333, 0.0559], ["C", 0.1667, 0.5, 0.0694], ["C", 0.3333, 0.8333, 0.0694], ["C", 0.1667, 1.0, 0.0694], ["C", 0.3333, 0.3333, 0.0694], ["C", 0.5, 0.6667, 0.0694], ["C", 0.5, 0.1667, 0.0694], ["C", 0.6667, 0.5, 0.0694], ["C", 0.8333, 0.8333, 0.0694], ["C", 0.6667, 1.0, 0.0694], ["C", 0.8333, 0.3333, 0.0694], ["C", 0.0, 0.6667, 0.0694], ["C", 0.0, 0.1667, 0.0694], ["Si", 0.1667, 0.5, 0.1113], ["Si", 0.3333, 0.8333, 0.1113], ["Si", 0.1667, 1.0, 0.1113], ["Si", 0.3333, 0.3333, 0.1113], ["Si", 0.5, 0.6667, 0.1113], ["Si", 0.5, 0.1667, 0.1113], ["Si", 0.6667, 0.5, 0.1113], ["Si", 0.8333, 0.8333, 0.1113], ["Si", 0.6667, 1.0, 0.1113], ["Si", 0.8333, 0.3333, 0.1113], ["Si", 0.0, 0.6667, 0.1113], ["Si", 0.0, 0.1667, 0.1113], ["C", 0.1667, 0.6667, 0.1252], ["C", 0.3333, 0.0, 0.1252], ["C", 0.1667, 0.1667, 0.1252], ["C", 0.3333, 0.5, 0.1252], ["C", 0.5, 0.8333, 0.1252], ["C", 0.5, 0.3333, 0.1252], ["C", 0.6667, 0.6667, 0.1252], ["C", 0.8333, 0.0, 0.1252], ["C", 0.6667, 0.1667, 0.1252], ["C", 0.8333, 0.5, 0.1252], ["C", 0.0, 0.8333, 0.1252], ["C", 0.0, 0.3333, 0.1252], ["Si", 0.1667, 0.6667, 0.1669], ["Si", 0.3333, 0.0, 0.1669], ["Si", 0.1667, 0.1667, 0.1669], ["Si", 0.3333, 0.5, 0.1669], ["Si", 0.5, 0.8333, 0.1669], ["Si", 0.5, 0.3333, 0.1669], ["Si", 0.6667, 0.6667, 0.1669], ["Si", 0.8333, 0.0, 0.1669], ["Si", 0.6667, 0.1667, 0.1669], ["Si", 0.8333, 0.5, 0.1669], ["Si", 0.0, 0.8333, 0.1669], ["Si", 0.0, 0.3333, 0.1669], ["C", 1.0, 0.5, 0.1807], ["C", 0.1667, 0.8333, 0.1807], ["C", 0.0, 0.0, 0.1807], ["C", 0.1667, 0.3333, 0.1807], ["C", 0.3333, 0.6667, 0.1807], ["C", 0.3333, 0.1667, 0.1807], ["C", 0.5, 0.5, 0.1807], ["C", 0.6667, 0.8333, 0.1807], ["C", 0.5, 1.0, 0.1807], ["C", 0.6667, 0.3333, 0.1807], ["C", 0.8333, 0.6667, 0.1807], ["C", 0.8333, 0.1667, 0.1807], ["Si", 1.0, 0.5, 0.2226], ["Si", 0.1667, 0.8333, 0.2226], ["Si", 0.0, 0.0, 0.2226], ["Si", 0.1667, 0.3333, 0.2226], ["Si", 0.3333, 0.6667, 0.2226], ["Si", 0.3333, 0.1667, 0.2226], ["Si", 0.5, 0.5, 0.2226], ["Si", 0.6667, 0.8333, 0.2226], ["Si", 0.5, 1.0, 0.2226], ["Si", 0.6667, 0.3333, 0.2226], ["Si", 0.8333, 0.6667, 0.2226], ["Si", 0.8333, 0.1667, 0.2226], ["C", 0.1667, 0.6667, 0.2365], ["C", 0.3333, 0.0, 0.2365], ["C", 0.1667, 0.1667, 0.2365], ["C", 0.3333, 0.5, 0.2365], ["C", 0.5, 0.8333, 0.2365], ["C", 0.5, 0.3333, 0.2365], ["C", 0.6667, 0.6667, 0.2365], ["C", 0.8333, 0.0, 0.2365], ["C", 0.6667, 0.1667, 0.2365], ["C", 0.8333, 0.5, 0.2365], ["C", 0.0, 0.8333, 0.2365], ["C", 0.0, 0.3333, 0.2365], ["H", 0.1667, 0.6667, 0.2602], ["H", 0.3333, 0.0, 0.2602], ["H", 0.1667, 0.1667, 0.2602], ["H", 0.3333, 0.5, 0.2602], ["H", 0.5, 0.8333, 0.2602], ["H", 0.5, 0.3333, 0.2602], ["H", 0.6667, 0.6667, 0.2602], ["H", 0.8333, 0.0, 0.2602], ["H", 0.6667, 0.1667, 0.2602], ["H", 0.8333, 0.5, 0.2602], ["H", 0.0, 0.8333, 0.2602], ["H", 0.0, 0.3333, 0.2602], ["O", 0.4398, 0.1682, 0.7389], ["O", 0.6752, 0.2385, 0.9131], ["O", 0.3977, 0.5815, 0.7064], ["Y", 0.8493, 0.8832, 0.6729], ["O", 0.4283, 0.2639, 0.9121], ["O", 0.8431, 0.671, 0.6428], ["O", 0.6874, 0.659, 0.693], ["O", 0.1694, 0.8378, 0.9649], ["O", 0.3675, 0.9475, 0.695], ["O", 0.8507, 0.0194, 0.9126], ["O", 0.0208, 0.1312, 0.808], ["Ta", 0.4356, 0.8428, 0.7707], ["O", 0.11, 0.3519, 0.7006], ["O", 0.914, 0.0742, 0.7039], ["Y", 0.8176, 0.1307, 0.8059], ["O", 0.1278, 0.6667, 0.8075], ["Ta", 0.4923, 0.3226, 0.7629], ["Ta", 0.9709, 0.5374, 0.7851], ["O", 0.3442, 0.1829, 0.6437], ["O", 0.209, 0.3782, 0.7498], ["O", 0.2933, 0.9069, 0.7724], ["O", 0.5719, 0.5471, 0.8348], ["Ta", 0.9962, 0.6913, 0.8807], ["O", 0.1398, 0.6897, 0.9117], ["Y", 0.9355, 0.3283, 0.6706], ["Y", 0.3068, 0.3448, 0.6721], ["O", 0.5235, 0.3592, 0.6906], ["O", 0.359, 0.5, 0.9099], ["O", 0.0425, 0.5091, 0.7492], ["Y", 0.8993, 0.8531, 0.782], ["O", 0.0243, 0.5113, 0.9663], ["O", 0.8364, 0.1726, 0.8528], ["Ta", 0.7167, 0.7258, 0.8469], ["O", 0.9618, 0.4984, 0.8669], ["O", 0.1688, 0.3307, 0.9629], ["Y", 0.5147, 0.3235, 0.8354], ["O", 0.2125, 0.1653, 0.7066], ["O", 0.8748, 0.6389, 0.7781], ["Y", 0.2299, 0.9638, 0.727], ["O", 0.0921, 0.0429, 0.7564], ["Ta", 0.3343, 0.365, 0.9342], ["O", 0.3703, 0.0802, 0.8218], ["Y", 0.806, 0.8021, 0.9291], ["O", 0.1006, 0.9226, 0.8094], ["O", 0.5793, 0.5084, 0.745], ["O", 0.8855, 0.7101, 0.8474], ["Ta", 0.5915, 0.6795, 0.7298], ["O", 0.615, 0.8688, 0.7071], ["O", 0.1531, 0.8086, 0.6414], ["O", 0.3275, 0.6516, 0.6407], ["O", 0.9862, 0.0132, 0.962], ["O", 0.8264, 0.1624, 0.6413], ["Ta", 0.9703, 0.1713, 0.9342], ["O", 0.8314, 0.65, 0.9629], ["O", 0.845, 0.5065, 0.6856], ["Y", 0.2175, 0.0619, 0.8915], ["O", 0.6145, 0.3279, 0.7907], ["O", 0.518, 0.4989, 0.6423], ["O", 0.2494, 0.1958, 0.8505], ["O", 0.0021, 0.9951, 0.6412], ["Ta", 0.5073, 0.1678, 0.9367], ["Ta", 0.1895, 0.1293, 0.8125], ["Ta", 0.8249, 0.3036, 0.8766], ["O", 0.3534, 0.1723, 0.9638], ["O", 0.9963, 0.5107, 0.6402], ["O", 0.9008, 0.1544, 0.755], ["O", 0.0211, 0.8669, 0.9001], ["O", 0.6875, 0.7581, 0.8844], ["O", 0.6647, 0.3011, 0.8592], ["Ta", 0.0862, 0.1905, 0.7325], ["O", 0.7216, 0.1795, 0.703], ["Ta", 0.0297, 0.677, 0.6707], ["Ta", 0.2588, 0.876, 0.8196], ["O", 0.7693, 0.8357, 0.7435], ["O", 0.3419, 0.2863, 0.7904], ["Ta", 0.7448, 0.0515, 0.7261], ["O", 0.479, 0.4784, 0.9639], ["O", 0.0259, 0.8147, 0.6959], ["O", 0.6727, 0.8221, 0.9628], ["O", 0.3067, 0.7335, 0.7379], ["Ta", 0.2794, 0.8041, 0.9388], ["Ta", 0.6741, 0.5019, 0.6691], ["O", 0.9432, 0.3159, 0.9125], ["O", 0.6475, 0.315, 0.9654], ["Y", 0.4995, 0.149, 0.6737], ["O", 0.8456, 0.1793, 0.965], ["O", 0.494, 0.6997, 0.764], ["O", 0.1523, 0.1978, 0.9156], ["O", 0.1486, 0.3318, 0.6417], ["O", 0.6675, 0.3429, 0.6419], ["O", 0.8343, 0.5939, 0.905], ["O", 0.5011, 0.9964, 0.6417], ["O", 0.364, 0.9857, 0.915], ["O", 0.6617, 0.834, 0.6436], ["Y", 0.4422, 0.8088, 0.672], ["Y", 0.8493, 0.461, 0.94], ["O", 0.4835, 0.0012, 0.9632], ["O", 0.1413, 0.6116, 0.6918], ["O", 0.7586, 0.8697, 0.8164], ["O", 0.6184, 0.0091, 0.7627], ["O", 0.332, 0.6942, 0.9631], ["Ta", 0.2064, 0.5339, 0.7255], ["O", 0.4209, 0.8395, 0.8123], ["O", 0.881, 0.3572, 0.8019], ["O", 0.1919, 0.8429, 0.8589]]}, "definitions": "The barrier for holes is the channel's valence edge less the insulator's, and that for electrons is the insulator's conduction edge less the channel's. By our own rule, the glass's valence edge passes over one filled level for every 20 anions, which in oxides usually puts it 0.2 to 0.7 eV under the highest, and with nitrogen can put it further. Its conduction edge passes over up to as many empty levels that are spread over fewer than ten atoms.", "run_times": ["r²SCAN and HSE06 on the channel's crystal (8 atoms): 8 s on 16 vCPUs (Intel Xeon).", "melt, quench and vibrations of the glass with PET-MAD, 6 runs (99 atoms): 1,060 to 2,200 s each on 4 vCPUs (AMD EPYC, Intel Xeon).", "r²SCAN relaxation of the glass in the DFT code, 6 runs (99 atoms): 220 to 513 s each on 16 vCPUs (AMD EPYC, Intel Xeon).", "levels of the glass in the DFT code, once with HSE06 and twice with dielectric-dependent PBE0, 6 runs (99 atoms): 176 to 459 s each on 16 vCPUs (AMD EPYC, Intel Xeon).", "melt and quench of the insulator on the channel with PET-MAD, 10 runs (273 atoms): 1,175 to 2,125 s each on 16 vCPUs (AMD EPYC, Intel Xeon).", "r²SCAN relaxation of the stack in the DFT code, 10 runs (369 atoms): 215 to 579 s each on 16 vCPUs (AMD EPYC, Intel Xeon)."]}